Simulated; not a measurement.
{"formula": "La2MgPd4Zn3", "space_group": "P-4m2", "property": "plasma frequency and Fermi velocity", "method": {"name": "r²SCAN", "program": "The DFT code and BoltzTraP2 26.3.1", "known_error": "In our tests on 28 metals, its plasma frequencies missed the measured ones by 13% in the median and were mostly too high, most of all in the magnets Fe and FeSn, at 1.7 and 2.6 times the measured."}, "notes": ["BoltzTraP2 interpolated the bands from 105 irreducible k-points. The sums over the Fermi surface are at 300 K, without spin–orbit coupling. The plasma frequency is Drude's, unscreened. All electrons are taken to have one mean free path λ, which isn't calculated. Correlations that make electrons heavier are left out."], "values": {"plasma_frequency_eV": 4.35, "rms_fermi_velocity_1e5_m_per_s": 5.77, "resistivity_times_mean_free_path_1e-16_ohm_m2": 15.7, "lowest_plasma_frequency_eV": 4.27, "highest_plasma_frequency_eV": 4.39, "resistivity_times_mean_free_path_along_best_axis_1e-16_ohm_m2": 15.0, "resistivity_times_mean_free_path_along_worst_axis_1e-16_ohm_m2": 17.3}, "structure": {"cell": {"a": 4.227, "c": 11.037}, "sites": [["La", "2g", 0, 0.5, 0.2613], ["Mg", "1a", 0, 0, 0], ["Pd", "1c", 0.5, 0.5, 0.5], ["Pd", "1d", 0, 0, 0.5], ["Pd", "2g", 0, 0.5, 0.8557], ["Zn", "1b", 0.5, 0.5, 0], ["Zn", "2g", 0, 0.5, 0.6254]], "relaxed_in": "r²SCAN", "starting_structure": "a calculated one from the Alexandria database"}, "ground_state": {"method": "r²SCAN", "program": "dft", "energy_above_hull_meV_per_atom": 42, "magnetic_order": "none"}, "notes_on_the_results": {"notes": ["The plasma frequency is 4.39 eV in the ab plane and 4.27 along c, with a root mean square of 4.35. On their own k-mesh, these sums have 0.43 states per eV and atom at the Fermi level.", "The resistivity times λ is 15.0 × 10⁻¹⁶ Ω m² in the ab plane and 17.3 along c, with a harmonic mean of 15.7."]}, "run_times": {"this_property": ["r²SCAN single point with band energies (10 atoms, 256 k-points, bands at 50 k-points): 30 s on 4 vCPUs (AMD EPYC).", "r²SCAN single point with band energies, 2 runs (10 atoms, 256 k-points): 11 s (bands at 105 k-points) and 35 s (bands at 320 k-points) on 16 vCPUs (AMD EPYC).", "BoltzTraP2, band interpolation and Boltzmann transport, 2 runs (10 atoms, 9 bands): 5 s (105 irreducible k-points) and 6 s (50 irreducible k-points) on 4 vCPUs (AMD EPYC).", "Together these used 15 vCPU-minutes."]}}